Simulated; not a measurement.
{"formula": "Pd2ZrGa", "space_group": "Fm-3m", "property": "relaxed structure and ground state", "method": {"name": "optB86b-vdW", "program": "VASP 6.6.1", "in_general": "The crystal is relaxed with density functional theory in VASP, a plane-wave PAW code, using optB86b-vdW, a nonlocal van der Waals functional, with spin. DFT starts from a learned potential's guess (PET-MAD or PET-OMat) where that lies near the starting structure, and from the starting structure too where the guess goes far. A few collinear magnetic orders are tried wherever a moment survives, and the relaxation keeps the starting symmetry unless such an order lowers it. All this is at 0 K, for perfectly ordered crystals, without zero-point energy, spin–orbit coupling or a Hubbard U. VASP gives the energies, forces and stresses, and our own optimiser moves the atoms and the cell, with the stress corrected for the finite cutoff."}, "values": {"volume_Å3_per_atom": 16.48, "density_g_per_cm3": 9.41, "formation_energy_eV_per_atom": -0.736, "band_gap_eV": 0.0, "magnetic_order": "none"}, "structure": {"cell": {"a": 6.413}, "sites": [["Pd", "8c", 0.25, 0.25, 0.25], ["Zr", "4a", 0, 0, 0], ["Ga", "4b", 0.5, 0.5, 0.5]], "relaxed_in": "optB86b-vdW", "starting_structure": "a calculated one from the Materials Cloud three-dimensional crystals database, as copied in the data set Massive Atomic Diversity", "before_relaxation": {"space_group": "Fm-3m", "cell": {"a": 6.366}, "sites": [["Pd", "8c", 0.25, 0.25, 0.25], ["Zr", "4a", 0, 0, 0], ["Ga", "4b", 0.5, 0.5, 0.5]]}}, "notes_on_the_results": {"notes": ["Relaxed Pd₂ZrGa: space group Fm-3m, 4 atoms in the primitive cell, 16.48 Å³ per atom, 9.41 g/cm³", "Neighbours: Pd has 4 Ga at 2.78 Å, 4 Zr at 2.78 Å and 6 Pd at 3.21 Å. Zr has 8 Pd at 2.78 Å and 6 Ga at 3.21 Å. Ga has 8 Pd at 2.78 Å and 6 Zr at 3.21 Å.", "Formation energy: −0.736 eV per atom, from fcc Pd (space group Fm-3m, ferromagnetic in optB86b-vdW, unlike the real metal), hcp Zr (space group P6_3/mmc) and α-Ga (space group Cmce).", "Magnetism: no moments. No lower state came from starting with parallel spins.", "Band gap (optB86b-vdW): none, so it is a metal. The density of states at the Fermi level, averaged over about 0.1 eV, is 0.69 per eV per atom."]}, "run_times": {"this_calculation": ["VASP, optB86b-vdW single point, 3 runs (4 atoms, light settings): from 22 s (7×7×7 k-mesh) to 44 s (7×7×7 k-mesh, spin-polarised) on 16 vCPUs (AMD EPYC), summing to 1.7 min.", "The learned potential PET-OMat, finite-difference Hessian to precondition DFT's relaxation, 2 runs (4 atoms): 14 to 18 s each on 4 vCPUs (Intel Xeon).", "VASP, optB86b-vdW relaxation, 2 runs (4 atoms, 3 steps): 69 s (7×7×7 k-mesh) and 2.5 min (12×12×12 k-mesh) on 16 vCPUs (AMD EPYC).", "VASP, optB86b-vdW single point with band energies (4 atoms, 9×9×9 k-mesh, bands at 72 k-points): 52 s on 16 vCPUs (AMD EPYC).", "Together these used 1.7 vCPU-hours."]}}